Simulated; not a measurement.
{"formula": "Sc3MgC", "space_group": "Pm-3m", "property": "plasma frequency and Fermi velocity", "method": {"name": "r²SCAN", "program": "The DFT code and BoltzTraP2 26.3.1", "known_error": "In our tests on 28 metals, its plasma frequencies missed the measured ones by 13% in the median and were mostly too high, most of all in the magnets Fe and FeSn, at 1.7 and 2.6 times the measured."}, "notes": ["BoltzTraP2 interpolated the bands from 506 irreducible k-points. The sums over the Fermi surface are at 300 K, without spin–orbit coupling. The plasma frequency is Drude's, unscreened. All electrons are taken to have one mean free path λ, which isn't calculated. Correlations that make electrons heavier are left out.", "These are the figures of the magnetic order that is given, and can change much with that order."], "caution": "The crystal's structure or ground state is in some doubt; see the notes after the results.", "structure": {"cell": {"a": 4.608}, "sites": [["Sc", "3c", 0, 0.5, 0.5], ["Mg", "1a", 0, 0, 0], ["C", "1b", 0.5, 0.5, 0.5]], "relaxed_in": "r²SCAN", "starting_structure": "a calculated one, made by putting other elements into a structure from the Materials Project or the Crystallography Open Database and relaxing it with the learned potential PET-OMat"}, "values": {"plasma_frequency_eV": 2.04, "rms_fermi_velocity_1e5_m_per_s": 2.7, "resistivity_times_mean_free_path_1e-16_ohm_m2": 35.2, "spin_polarisation_of_current_percent": -90}, "ground_state": {"method": "r²SCAN", "program": "dft", "energy_above_hull_meV_per_atom": 0, "magnetic_order": "ferromagnetic"}, "notes_on_the_results": {"notes": ["The mean plasma frequency is 0.45 eV for the majority spin and 1.99 eV for the minority spin, which add in squares. In these sums the two spins have 0.13 and 0.30 states per eV and atom, with root-mean-square velocities of 1.08 and 3.14 × 10⁵ m/s. With one relaxation time, the current's spin polarisation is 90%, in favour of the minority spin.", "The remaining notes are on the crystal's structure and ground state.", "DFT often gives a metal weak moments that the real one lacks, so this one's may not be real."]}, "run_times": {"this_property": ["r²SCAN single point with band energies, 2 runs (5 atoms, 11×11×11 k-mesh, spin-polarised): 14 s (bands at 40 k-points) and 16 s (bands at 91 k-points) on 4 vCPUs (AMD EPYC).", "r²SCAN single point with band energies, 5 runs (5 atoms, 11×11×11 k-mesh, spin-polarised): from 10 s (bands at 204 k-points) to 16 s (bands at 506 k-points) on 16 vCPUs (AMD EPYC), summing to 59 s.", "BoltzTraP2, band interpolation and Boltzmann transport, 4 runs (5 atoms, 10 bands): from 5 s (40 irreducible k-points) to 9 s (506 irreducible k-points) on 4 vCPUs (AMD EPYC), summing to 24 s.", "Together these used 19 vCPU-minutes."]}}